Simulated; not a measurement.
{"material": "amorphous Sb₃₁Te₆₂Se₇", "family": "infrared chalcogenide glasses", "design": {"base": "Te", "second": "Se", "second_percent": 7, "third": "Sb", "third_percent": 31, "fourth": null, "fourth_percent": 0}, "nominal_atomic_percent": {"Sb": 31.0, "Se": 7.0, "Te": 62.0}, "method": "One cell of this glass, which learned potentials quenched from the melt and DFT then relaxed. One cell's values scatter about the glass's. The melts were cooled under a load, which was chosen to bring six trial glasses near their measured densities. So fast a quench leaves more disorder than a real glass has, and the composition may really crystallise or unmix. VASP then calculated the cells in r²SCAN+rVV10 at one k-point, without spin. A cell counts as relaxed if no force is over 0.15 eV/Å. A learned potential proposes how the ions follow a strain or a field, and directions in which it slides are pinned. That can leave one cell's modulus a fifth too high. The moduli are Voigt's averages, an upper bound. Neighbours are counted within 0.4 Å of the sum of their covalent radii but not across four-membered rings, and their means are over the atoms. The mean bond length averages each kind of bond's median. The formation energy is from the elements' crystals and molecules, whose runs had their own cutoff and k-meshes, with no correction. The electrons' responses are plain r²SCAN's. The spectrum is of independent electrons on a finer mesh, with the empty bands raised by HSE06's shift. Tauc's line is fitted where α is 100,000 to 400,000 per cm. The index is at 1550 nm, from that spectrum alone. The index leaves out the defects' absorption, below the Tauc gap or under 0.25 eV in r²SCAN. A nearly gapless cell's index can be a fifth from the others'.", "check_against_measurements": {"summary": "Against measurements on chalcogenide films and glasses, this method's mean error, and its root-mean-square error in a change, were: density 3% low and 4% (32 cases, and 1 with no value); Young's modulus 14% low and 20% (32 cases); index 7% high and 11% (18 cases); dielectric constant κ 4% high and 24% (8 cases, and 2 with no value); Tauc gap 22% low and 29% (27 cases). Over amorphous materials of all sorts, they were 1% high and 2% for 50 bond lengths, and 1% high and 13% for 53 coordination numbers. Between like materials the Tauc gap did no better than predicting no change. There were too few cases to judge dielectric constant κ. No formation energy or thermal conductivity was compared.", "properties": {"density": {"bar": "met", "least_change_taken_as_resolved": "10%"}, "Young's modulus": {"bar": "missed, with an error in a change of 20%, against a bar of 13% and 44% for predicting no change", "least_change_taken_as_resolved": "22%"}, "refractive index": {"bar": "missed, with an error in a change of 11%, against a bar of 3.5% and 22% for predicting no change", "least_change_taken_as_resolved": "13%"}, "mean bond length": {"bar": "missed, with an error in a change of 2.7% among films, against a bar of 2% and 22% for predicting no change", "least_change_taken_as_resolved": "4%"}, "mean coordination number": {"bar": "missed, with an error in a change of 13% (15% among films), against a bar of 10% and 69% for predicting no change", "least_change_taken_as_resolved": "17%"}}, "failed": {"Tauc gap, between like materials": "an error in a change of 29%, against a bar of 9% and 24% for predicting no change"}}, "atoms_in_the_cell": {"Sb": 30, "Se": 7, "Te": 60}, "density_g_per_cm3": 5.818, "youngs_modulus_gpa": 23.244, "mean_coordination": 2.639, "mean_bond_length_angstrom": 2.861, "formation_energy_ev_per_atom": 0.002, "bulk_modulus_gpa": 18.068, "shear_modulus_gpa": 9.04, "failures": [], "structure_from_the_learned_potential": {"cubic_cell_side_angstrom": 14.812, "positions_angstrom": {"Sb": [[2.897, 6.698, 2.561], [13.047, 1.494, 13.55], [5.188, 8.897, 7.559], [13.714, 6.12, 2.818], [9.806, 13.699, 12.438], [10.656, 3.893, 1.619], [4.454, 3.213, 3.277], [3.262, 6.832, 10.183], [6.723, 14.806, 2.414], [5.343, 0.403, 6.27], [13.201, 5.897, 13.603], [12.613, 9.891, 0.041], [12.929, 14.554, 4.524], [0.497, 13.785, 7.486], [0.368, 12.809, 0.74], [4.889, 8.891, 0.959], [5.159, 12.69, 14.289], [7.569, 4.533, 8.693], [8.457, 9.86, 14.234], [0.714, 4.56, 12.374], [9.342, 3.64, 12.469], [3.917, 10.634, 10.942], [2.664, 13.641, 3.746], [8.9, 9.965, 9.795], [8.925, 12.576, 4.928], [12.6, 11.023, 6.423], [6.927, 5.301, 0.439], [8.983, 8.434, 5.942], [1.224, 9.537, 7.833], [11.442, 5.682, 9.467]], "Se": [[13.19, 3.934, 1.01], [13.325, 0.644, 6.98], [5.398, 8.397, 10.438], [6.992, 6.457, 7.089], [2.937, 7.409, 7.31], [14.757, 12.391, 5.297], [10.916, 13.089, 6.544]], "Te": [[7.216, 2.724, 3.047], [3.774, 11.427, 8.132], [10.347, 10.225, 3.968], [14.028, 8.635, 4.516], [9.932, 12.59, 9.799], [2.75, 6.395, 13.041], [13.43, 11.25, 2.436], [2.038, 13.222, 11.241], [10.905, 8.778, 8.075], [10.263, 3.666, 7.41], [10.063, 1.708, 14.562], [9.797, 8.224, 1.558], [8.428, 1.63, 10.65], [12.205, 3.761, 11.438], [5.128, 12.734, 4.949], [9.863, 6.016, 14.467], [2.605, 10.729, 2.164], [14.52, 3.279, 8.115], [6.298, 7.514, 13.625], [14.049, 7.414, 7.022], [8.856, 6.181, 10.603], [1.207, 4.965, 3.942], [13.818, 11.681, 8.947], [1.971, 1.121, 5.483], [4.96, 5.931, 4.397], [12.845, 7.747, 11.19], [10.157, 5.757, 4.367], [6.662, 11.709, 12.074], [4.358, 14.505, 11.971], [6.456, 3.516, 12.995], [6.761, 14.051, 8.462], [10.913, 9.467, 12.13], [3.09, 10.104, 13.962], [0.611, 1.352, 9.882], [14.409, 11.383, 13.265], [3.947, 4.541, 0.816], [5.235, 9.403, 4.675], [3.163, 2.089, 12.879], [5.065, 4.313, 10.368], [10.884, 1.835, 4.132], [12.461, 14.317, 11.6], [10.693, 1.471, 9.071], [10.367, 12.004, 14.746], [3.836, 0.338, 1.661], [3.743, 3.676, 7.846], [0.253, 1.135, 3.254], [8.18, 0.557, 6.46], [2.397, 9.179, 4.569], [3.278, 1.181, 8.795], [7.63, 10.744, 7.209], [1.071, 1.02, 14.274], [0.035, 7.693, 0.526], [7.132, 14.753, 14.444], [6.763, 10.993, 1.475], [7.317, 7.066, 3.006], [12.518, 4.47, 5.104], [0.361, 5.582, 9.722], [1.375, 9.078, 10.629], [12.921, 14.539, 0.95], [9.772, 14.351, 2.777]]}}, "structure_relaxed_by_dft": {"cubic_cell_side_angstrom": 15.016, "positions_angstrom": {"Sb": [[3.074, 6.759, 2.426], [13.275, 1.52, 13.786], [5.284, 9.289, 7.62], [13.966, 6.3, 2.824], [9.346, 13.463, 12.541], [10.924, 3.953, 1.48], [4.443, 3.169, 3.279], [3.337, 6.978, 10.28], [6.772, 14.988, 2.456], [5.894, 0.892, 6.688], [13.349, 5.893, 13.669], [12.807, 9.987, 14.942], [13.105, 14.864, 4.543], [0.372, 13.983, 7.566], [0.28, 13.008, 0.745], [5.286, 8.893, 1.326], [5.367, 12.786, 14.465], [7.673, 4.679, 8.651], [8.686, 9.872, 14.499], [0.651, 4.615, 12.388], [9.426, 3.649, 12.594], [3.688, 10.813, 11.012], [2.783, 14.236, 4.017], [9.005, 9.76, 9.812], [9.045, 12.588, 4.892], [12.829, 11.178, 6.411], [6.988, 5.214, 0.5], [9.038, 8.287, 5.9], [1.23, 9.632, 7.79], [11.637, 5.708, 9.61]], "Se": [[13.453, 3.982, 0.792], [13.42, 0.644, 7.042], [5.312, 8.679, 10.711], [7.042, 6.693, 7.218], [3.005, 7.75, 7.21], [14.91, 12.587, 5.304], [11.06, 13.155, 6.457]], "Te": [[7.243, 2.698, 3.071], [3.855, 11.728, 8.355], [10.456, 10.233, 3.956], [14.262, 8.761, 4.454], [10.047, 12.396, 9.969], [2.735, 6.414, 13.054], [13.54, 11.365, 2.345], [1.903, 13.554, 11.267], [11.038, 8.724, 8.022], [10.572, 3.495, 7.671], [10.12, 1.807, 14.8], [9.993, 8.315, 1.619], [8.755, 1.527, 10.721], [12.374, 3.827, 11.653], [5.171, 13.516, 5.332], [9.894, 5.997, 14.651], [2.633, 11.266, 2.325], [14.755, 3.288, 8.246], [6.227, 7.535, 14.049], [14.304, 7.565, 7.031], [9.0, 6.155, 10.71], [1.29, 5.132, 3.901], [13.876, 11.945, 8.982], [1.857, 1.416, 5.605], [5.059, 5.988, 4.408], [12.996, 7.827, 11.226], [10.119, 5.857, 4.442], [6.941, 11.81, 12.276], [4.279, 14.623, 12.149], [6.552, 3.692, 13.062], [7.265, 14.077, 8.503], [10.997, 9.455, 12.22], [3.032, 9.961, 14.897], [0.779, 1.278, 9.893], [14.67, 11.509, 13.438], [3.948, 4.473, 0.79], [5.342, 10.039, 4.865], [3.215, 1.991, 13.172], [5.25, 4.507, 10.34], [10.806, 1.666, 4.187], [12.506, 14.419, 11.885], [11.302, 0.888, 9.838], [10.508, 12.07, 14.862], [3.897, 0.546, 1.755], [3.722, 3.888, 7.917], [15.015, 1.774, 3.573], [8.748, 0.516, 6.628], [2.605, 9.357, 4.491], [3.499, 1.319, 8.802], [7.871, 10.86, 7.257], [1.077, 1.108, 14.647], [0.067, 7.704, 0.641], [7.12, 15.012, 14.634], [7.062, 11.187, 1.493], [7.358, 7.113, 3.064], [12.218, 4.629, 5.761], [0.31, 5.67, 9.732], [1.305, 9.211, 10.644], [12.981, 14.651, 0.862], [9.868, 14.502, 2.684]]}}, "run_times": ["melt and quench on a learned NEP in LAMMPS, and an anneal on PET-MAD-S 1.6, 6 runs (97 to 103 atoms): 1,046 to 1,377 s each on 4 vCPUs (AMD EPYC).", "r²SCAN+rVV10 relaxation in VASP, 6 runs (97 to 103 atoms): 1,123 to 2,429 s each on 16 vCPUs (AMD EPYC, Intel Xeon).", "r²SCAN response to a field in VASP, with no result, 3 runs: 156 to 243 s each on 16 vCPUs (AMD EPYC, Intel Xeon).", "r²SCAN+rVV10 elastic constants in VASP, 6 runs (97 to 103 atoms): 814 to 1,641 s each on 16 vCPUs (AMD EPYC, Intel Xeon).", "HSE06 levels in VASP, 4 runs (97 to 103 atoms): 242 to 319 s each on 16 vCPUs (AMD EPYC).", "r²SCAN optical spectrum in VASP, 4 runs (97 to 103 atoms): 439 to 932 s each on 16 vCPUs (AMD EPYC, Intel Xeon).", "r²SCAN response to a field in VASP (103 atoms): 10,615 s on 16 vCPUs (AMD EPYC)."]}